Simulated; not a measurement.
{"formula": "Hf3Pt4Sb4", "space_group": "I-42m", "property": "elastic stiffness", "method": {"name": "r²SCAN, from the stresses under strains of about 1% with the atoms relaxed, at 0 K", "program": "dft", "known_error": "In our tests of r²SCAN on semiconductors and insulators without moments, the bulk modulus was typically 6% from the measured one (167 crystals), and the shear modulus 4%, mostly too high (57)."}, "notes": ["The constants are the independent ones, in Voigt's notation, with x along a and y in the plane of a and b.", "The first three moduli are a polycrystal's, as Hill's means of Reuss's and Voigt's bounds, and they give the sound speeds and the Debye temperature. The hydrostatic bulk modulus is a single crystal's, in the limit of zero pressure. The minimum conductivity is Cahill's estimate of what vibrations alone would carry in the same solid fully disordered, at high temperature, and isn't the crystal's.", "An elastically stable crystal can still have unstable vibrations.", "The values leave out spin–orbit coupling.", "The remaining notes are on the crystal's structure and ground state.", "With spin–orbit coupling a gap in r²SCAN is usually too narrow, so it needn't be nearer the real one than the gap without."], "caution": "The crystal's structure or ground state is in some doubt; see the notes after the results.", "structure": {"cell": {"a": 6.36, "c": 12.472}, "sites": [["Hf", "2a", 0, 0, 0], ["Hf", "4d", 0, 0.5, 0.25], ["Pt", "8i", 0.2345, 0.2345, 0.1312], ["Sb", "4c", 0, 0.5, 0], ["Sb", "4e", 0, 0, 0.2665]], "relaxed_in": "r²SCAN", "starting_structure": "a calculated one from the Open Quantum Materials Database"}, "values": {"bulk_modulus_GPa": 128, "shear_modulus_GPa": 53.7, "young_modulus_GPa": 141, "poisson_ratio": 0.32, "elastically_stable": true, "elastic_constants_GPa": {"C11": 185, "C12": 100, "C13": 98.7, "C33": 183, "C44": 59.9, "C66": 67.7}, "density_g_per_cm3": 11.9, "hydrostatic_bulk_modulus_GPa": 128, "bulk_modulus_bounds_GPa": [128, 128], "shear_modulus_bounds_GPa": [52.7, 54.6], "universal_anisotropy_index": 0.18, "bulk_over_shear_modulus": 2.38, "young_moduli_along_x_y_z_GPa": [116, 116, 115], "linear_compressibilities_along_x_y_z_per_TPa": [2.57, 2.57, 2.68], "longitudinal_sound_speed_km_per_s": 4.1, "transverse_sound_speed_km_per_s": 2.13, "mean_sound_speed_km_per_s": 2.38, "debye_temperature_K": 249, "minimum_lattice_thermal_conductivity_W_per_m_K": 0.58}, "ground_state": {"method": "r²SCAN", "program": "dft", "energy_above_hull_meV_per_atom": 0, "magnetic_order": "none"}, "notes_on_the_results": {"notes": ["The remaining notes are on the crystal's structure and ground state.", "Without spin–orbit coupling, a narrow gap in r²SCAN of a compound of Sb, Te, Hg or Tl can be too wide as well as too narrow."]}, "run_times": {"this_property": ["r²SCAN relaxation in a fixed cell for the elastic constants, 2 runs (11 atoms, 75 k-points, 4 steps): 23 s each on 16 vCPUs (AMD EPYC).", "r²SCAN relaxation in a fixed cell for the elastic constants, 3 runs (11 atoms, 75 k-points): from 21 s (2 steps) to 63 s (4 steps) on 4 vCPUs (AMD EPYC), summing to 2.3 min.", "Together these used 22 vCPU-minutes."]}}